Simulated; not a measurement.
{"formula": "Na4La3ScTe8", "space_group": "R-3m", "property": "relaxed structure and formation energy", "method": {"name": "r²SCAN+rVV10", "program": "dft"}, "notes": ["A learned potential took the relaxation's first steps, and DFT finished it. No distortion of lower symmetry was looked for, except any that an order of spins or orbitals brings, so the crystal may be unstable against one.", "The values with spin–orbit coupling rest on a further run, with no atom moved. All the others leave it out.", "The hull is built from a list of measured and predicted phases of these elements, in the same method. Most of those were relaxed by a learned potential and then loosely by DFT, which in a few left the potential's cell as it was.", "In our tests the cohesive energies of 22 transition metals missed by 0.4 eV per atom on average, and a compound carries its elements' errors in proportion.", "A label such as Na1 counts that element's sites, in the structure's order.", "The formation energy is relative to bcc Na, double hcp La, hcp Sc (ferromagnetic in r²SCAN+rVV10, unlike the real metal; the moments lower that metal by about 40 meV per Sc atom) and trigonal Te.", "Our list of phases has no other structure of this formula, so none was compared.", "The gap in r²SCAN+rVV10 is typically 20 to 30% too narrow, by our tests.", "With spin–orbit coupling a gap in r²SCAN+rVV10 is usually too narrow, so it needn't be nearer the real one than the gap without."], "caution": "Some of these results are doubtful; see the notes after them.", "values": {"formation_energy_eV_per_atom": -1.565, "energy_above_hull_meV_per_atom": 21, "cohesive_energy_eV_per_atom": 4.16, "band_gap_eV": 1.5, "density_g_per_cm3": 4.98, "volume_Å3_per_atom": 32.81, "magnetic_order": "none", "formation_energy_with_spin_orbit_eV_per_atom": -1.559, "band_gap_with_spin_orbit_eV": 1.24, "dimensions_of_bonding": 3, "is_polar": false, "nearest_neighbours_Å": {"Sc–Te": 3.01, "La–Te": 3.2, "Na–Te": 3.2}, "neighbours": {"Na1": "6 Te at 3.39 Å [NaTe₆ octahedron]", "Na2": "6 Te (4 at 3.20 and 2 at 3.21 Å) [NaTe₆ octahedron, angles 83 to 97°]", "La": "6 Te (2 at 3.20 and 4 at 3.21 Å) [LaTe₆ octahedron, angles 83 to 97°]", "Sc": "6 Te at 3.01 Å [ScTe₆ octahedron]", "Te1": "3 La at 3.20 Å and 3 Na at 3.21 Å", "Te2": "1 Sc at 3.01 Å, 3 Na (2 at 3.20 and 1 at 3.39 Å) and 2 La at 3.21 Å"}, "lowest_mixture_of_other_formulas": [{"formula": "NaLaTe2", "space_group": "R-3m", "share_of_atoms": 0.75, "formation_energy_eV_per_atom": -1.645, "structure_is_by_analogy": true}, {"formula": "NaScTe2", "space_group": "R-3m", "share_of_atoms": 0.25, "formation_energy_eV_per_atom": -1.409, "structure_is_by_analogy": true}], "energy_above_that_mixture_meV_per_atom": 21}, "structure": {"cell": {"a": 9.048, "c": 22.216}, "sites": [["Na", "3a", 0, 0, 0], ["Na", "9e", 0.5, 0, 0], ["La", "9d", 0.5, 0, 0.5], ["Sc", "3b", 0, 0, 0.5], ["Te", "6c", 0, 0, 0.2497], ["Te", "18h", 0.1566, 0.8434, 0.5787]], "relaxed_in": "r²SCAN+rVV10", "before_relaxation": {"source": "a calculated one from the Alexandria database", "space_group": "R-3m", "cell": {"a": 9.105, "c": 22.568}, "sites": [["Na", "3a", 0, 0, 0], ["Na", "9e", 0.5, 0, 0], ["La", "9d", 0.5, 0, 0.5], ["Sc", "3b", 0, 0, 0.5], ["Te", "6c", 0, 0, 0.2483], ["Te", "18h", 0.1566, 0.8434, 0.5775]]}}, "notes_on_the_results": {"notes": ["Through its 6 Te, Na1 shares edges with 6 Na and 6 La, and corners with 6 Sc. Through its 6 Te, Na2 shares edges with 6 Na, 4 La and 2 Sc, and corners with 6 La. Through its 6 Te, La shares edges with 6 Na, 4 La and 2 Sc, and corners with 6 Na. Through its 6 Te, Sc shares edges with 6 Na and 6 La, and corners with 6 Na.", "No moments survive from a start with parallel spins.", "Whether the band gap is direct is left open, since the calculated cell is nearly 4 copies of a smaller one, whose bands it folds together."], "on_the_method": {"known_error": "On compounds with a large volume per atom in our tests, it missed measured formation enthalpies by 0.06 eV per atom and volumes by 1.7% on average. Its competing phases and elements may have used any of our builds. Put on one zero, their energies agreed within 0.13 meV per atom in nine of ten, but about one magnetic run in fifty ended in another state."}}, "run_times": {"relaxation_and_ground_state": ["The learned potential PET-MAD, first guess at the structure, which DFT may not use (16 atoms): 10 s on 4 vCPUs (Intel Xeon).", "r²SCAN+rVV10 single point, 3 runs (16 atoms): from 7 s (16 k-points) to 43 s (4×4×4 k-mesh) on 4 vCPUs (Intel Xeon), summing to 90 s.", "r²SCAN+rVV10 relaxation (16 atoms, 16 k-points, 4 steps): 38 s on 4 vCPUs (Intel Xeon).", "r²SCAN+rVV10 single point with band energies (16 atoms, 16 k-points, bands at 35 k-points): 6 s on 16 vCPUs (AMD EPYC).", "r²SCAN+rVV10 single point with band energies (16 atoms, 16 k-points, bands at 3 k-points): 16 s on 4 vCPUs (Intel Xeon).", "r²SCAN+rVV10+SOC single point with band energies, 2 runs (16 atoms, 16 k-points): 9 s (with a search for the band edges over many further k-points) and 26 s (bands at 8 k-points) on 16 vCPUs.", "Together these used 21 vCPU-minutes."]}}